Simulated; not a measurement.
{"formula": "MnPtZn2", "space_group": "Fm-3m", "property": "magnetic ground state among collinear orders", "method": {"name": "r²SCAN", "program": "dft", "known_error": "On metals of V to Ni other than oxides and halides in our tests, it told rightly whether a magnet has a net moment or is an antiferromagnet in 82 of 96, made strong magnets' net moments 14% too large on average, and gave moments to 13 of 22 that have no magnetic order. Its competing phases and elements may have used any of our builds. Put on one zero, their energies agreed within 0.13 meV per atom in nine of ten, but about one magnetic run in fifty ended in another state."}, "notes": ["The moments are spins alone, and a site's is that within a sphere whose radius is about 0.4 of its atom's shortest bond.", "The values with spin–orbit coupling rest on a further run, with no atom moved and the spins started along c. All the others leave it out.", "The polarisation is averaged over about 0.1 eV.", "Moments that are too large can reverse the polarisation's sign, as they do in iron.", "In our tests r²SCAN made most magnetic metals' net moments too large, a few by over half. A weak moment can be several times too large, and even a large one may not be real."], "caution": "Some of these results are doubtful; see the notes after them.", "values": {"magnetic_order": "ferromagnetic", "kind_of_order_is_decided_in_this_method": true, "net_moment_μB_per_formula_unit": 3.9, "magnetisation_T": 0.81, "site_moments_μB": {"Mn": 3.91, "Pt": 0.1, "Zn": -0.04}, "spin_polarisation_at_fermi_level_percent": 2, "with_spin_orbit": {"sizes_of_spin_moments_μB": {"Mn": 3.91}, "net_spin_moment_μB_per_formula_unit": 3.89}, "without_it_on_the_same_k_points": {"sizes_of_spin_moments_μB": {"Mn": 3.91}, "net_spin_moment_μB_per_formula_unit": 3.89}, "list_of_orders": [{"order": "parallel spins", "energy_meV_per_magnetic_atom": 0}, {"order": "spins opposed in 1/4 of the Mn–Mn pairs at 4.30 Å and half at 6.08 Å", "energy_meV_per_magnetic_atom": 68}, {"order": "spins opposed in half of the Mn–Mn pairs at 4.30 Å and all at 6.08 Å", "energy_meV_per_magnetic_atom": 140}, {"order": "spins opposed in 2/3 of the Mn–Mn pairs at 4.30 Å and 1/3 at 6.08 Å", "energy_meV_per_magnetic_atom": 143}]}, "structure": {"cell": {"a": 6.083}, "sites": [["Mn", "4a", 0, 0, 0], ["Pt", "4b", 0.5, 0.5, 0.5], ["Zn", "8c", 0.25, 0.25, 0.25]], "relaxed_in": "r²SCAN", "starting_structure": "a calculated one from the Open Quantum Materials Database"}, "ground_state": {"method": "r²SCAN", "program": "dft", "energy_above_hull_meV_per_atom": 37}, "notes_on_the_results": {"notes": ["By their coarse meshes of k-points, the list's energies can be several meV off.", "The crystal lies 37 meV per atom above another structure of this formula, one from OQMD in space group Pmmn.", "This is the lowest state found from five collinear starts. The list's distances and energies, per Mn, are from rougher runs with fewer k-points, on the structure relaxed from parallel spins. With the two compared states relaxed and with the full k-points, the best other state of short period (spins opposed in half of the pairs at 4.30 Å and all at 6.08 Å) lies 124 meV per Mn higher. An order that turns over less often, as with two layers up and two down, or unevenly, as with one spin in four, lies closer to parallel spins, at +68 meV per Mn in the rougher runs, but isn't counted as the best other state. At least one more order whose period is longer than the shortest in its direction lies closer too, and isn't counted either. The list leaves out further states, from +172 up."]}}